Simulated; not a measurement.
{"formula": "FrGdW2O8", "space_group": "C2/c", "property": "magnetic ground state among collinear orders", "method": {"name": "r²SCAN+U (U = 3 eV on W)", "program": "dft", "known_error": "On oxides and halides with a U in our tests, it told rightly whether a magnet has a net moment or is an antiferromagnet in 158 of 184, missed measured ordered moments by 0.3 μB on average, and gave an order to 10 of 11 that really have none."}, "notes": ["The moments are spins alone, and a site's is that within a sphere whose radius is about 0.4 of its atom's shortest bond.", "The values with spin–orbit coupling rest on a further run, with no atom moved and the spins started along c. All the others leave it out.", "Nearly all the compounds of Fr from which the hull is built are copies of like elements' compounds, so a missing competing phase is likelier than usual.", "In our tests on oxides, the gap in r²SCAN with a U missed measured ones by 0.5 eV on average, and was about as often too wide as too narrow.", "With spin–orbit coupling a gap in r²SCAN+U is usually too narrow, so it needn't be nearer the real one than the gap without."], "caution": "Some of these results are doubtful; see the notes after them.", "values": {"magnetic_order": "antiferromagnetic", "kind_of_order_is_decided_in_this_method": false, "net_moment_μB_per_formula_unit": 0.0, "site_moments_μB": {"Gd": [6.89, -6.89]}, "with_spin_orbit": {"sizes_of_spin_moments_μB": {"Gd": 6.85}}, "without_it_on_the_same_k_points": {"sizes_of_spin_moments_μB": {"Gd": 6.89}}, "list_of_orders": [{"order": "the ground state's order (spins opposed in all of the Gd–Gd pairs at 4.19 Å and all at 6.19 Å)", "energy_meV_per_magnetic_atom": -0.2}, {"order": "spins opposed in all of the Gd–Gd pairs at 4.19 Å and none at 6.19 Å", "energy_meV_per_magnetic_atom": -0.2}, {"order": "spins opposed in all of the Gd–Gd pairs at 4.19 Å and half at 6.19 Å", "energy_meV_per_magnetic_atom": -0.2}, {"order": "spins opposed in half of the Gd–Gd pairs at 4.19 Å and none at 6.19 Å", "energy_meV_per_magnetic_atom": -0.1}, {"order": "parallel spins", "energy_meV_per_magnetic_atom": 0}]}, "structure": {"cell": {"a": 10.837, "b": 10.749, "c": 7.643, "beta": 130.15}, "sites": [["Fr", "4e", 0, 0.196, 0.25], ["Gd", "4e", 0, 0.7737, 0.25], ["W", "8f", 0.1911, 0.4962, 0.7245], ["O", "8f", 0.022, 0.3943, 0.9682], ["O", "8f", 0.1382, 0.0789, 0.7066], ["O", "8f", 0.1832, 0.4357, 0.4293], ["O", "8f", 0.2261, 0.1548, 0.1334]], "relaxed_in": "r²SCAN+U (U = 3 eV on W)", "starting_structure": "a guess, made by putting other elements into another crystal's structure, with its cell estimated from like compounds, by learned potentials and a fit to DFT's volumes"}, "ground_state": {"method": "r²SCAN+U", "program": "dft", "energy_above_hull_meV_per_atom": 9}, "notes_on_the_results": {"notes": ["By their coarse meshes of k-points, the list's energies can be several meV off.", "The lowest orders that were compared lie within 1 meV per magnetic atom of each other, so in this method the crystal would order only below about 10 K, if at all, unless other pairs of spins couple more strongly.", "The magnetic order is undecided, since the lowest states are too close to rank with confidence. One of them has a net moment of 7.0 μB per formula unit, and the values are for another. Spins are opposed in all of the Gd–Gd pairs at 4.19 Å. The spins form alternating (110) layers, 3.0 to 3.6 Å apart.", "This is the lowest state found from nine collinear starts. The list's distances and energies, per Gd, are from rougher runs with fewer k-points, on the structure relaxed from parallel spins. With the full k-points, and relaxed only where that promised a gain, this state lies 0.2 meV per Gd below parallel spins. Relaxing this order promised next to no gain, so its structure is the one to which the parallel start relaxed. The list leaves out further states, from −0.1 up."]}}